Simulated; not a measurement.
{"formula": "LaPd", "space_group": "Cmcm", "property": "relaxed structure and formation energy", "method": {"name": "r²SCAN", "program": "dft", "known_error": "On alloys and other crystals with few anions or none in our tests, it missed measured formation enthalpies by 0.05 eV per atom and volumes by 1.5% on average."}, "notes": ["A learned potential took the relaxation's first steps, and DFT finished it. No distortion of lower symmetry was looked for, except any that an order of spins or orbitals brings, so the crystal may be unstable against one.", "The hull is built from a list of measured and predicted phases of these elements, in the same method. Most of those were relaxed by a learned potential and then loosely by DFT, which in a few left the potential's cell as it was.", "In our tests the cohesive energies of 22 transition metals missed by 0.4 eV per atom on average, and a compound carries its elements' errors in proportion.", "The states at the Fermi level are averaged over about 0.1 eV."], "caution": "Some of these results are doubtful; see the notes after them.", "structure": {"cell": {"a": 3.97, "b": 11.091, "c": 4.653}, "sites": [["La", "4c", 0, 0.1345, 0.25], ["Pd", "4c", 0, 0.4121, 0.25]], "relaxed_in": "r²SCAN", "before_relaxation": {"source": "a calculated one from the Materials Project", "space_group": "Cmcm", "cell": {"a": 3.986, "b": 11.034, "c": 4.658}, "sites": [["La", "4c", 0, 0.1352, 0.25], ["Pd", "4c", 0, 0.4128, 0.25]]}}, "values": {"formation_energy_eV_per_atom": -0.844, "energy_above_hull_meV_per_atom": 0, "cohesive_energy_eV_per_atom": 4.86, "band_gap_eV": 0.0, "states_at_fermi_level_per_eV_per_atom": 0.71, "unenhanced_sommerfeld_coefficient_mJ_per_K2_per_mol_of_atoms": 1.67, "density_g_per_cm3": 7.95, "volume_Å3_per_atom": 25.61, "magnetic_order": "none", "dimensions_of_bonding": 3, "is_polar": false, "nearest_neighbours_Å": {"Pd–Pd": 3.03, "La–Pd": 3.08}, "neighbours": {"La": "7 Pd (1 at 3.08, 4 at 3.10 and 2 at 3.17 Å) and 8 La (2 at 3.78, 2 at 3.97 and 4 at 3.99 Å)", "Pd": "2 Pd at 3.03 Å and 7 La (1 at 3.08, 4 at 3.10 and 2 at 3.17 Å)"}, "lowest_mixture_of_other_formulas": [{"formula": "La5Pd6", "space_group": "Cmmm", "share_of_atoms": 0.688, "formation_energy_eV_per_atom": -0.839, "structure_is_from": "Alexandria"}, {"formula": "La3Pd2", "space_group": "R-3", "share_of_atoms": 0.312, "formation_energy_eV_per_atom": -0.666, "structure_is_by_analogy": true}], "energy_above_that_mixture_meV_per_atom": -59}, "measured": ["Measured: formation enthalpy -150 kJ/mol (298 K, high temperature calorimetry)."], "notes_on_the_results": {"notes": ["The formation energy is relative to double hcp La and fcc Pd (ferromagnetic in r²SCAN, unlike the real metal; the moments lower it by about 10 meV per atom).", "Another structure of this formula, one built by analogy with a form of TbPd, in space group Pnma, lies 5 meV per atom above the crystal, which counts as a tie, and has nearly the same volume.", "The relaxed crystal is itself among the listed phases, one from the Materials Project, and the Materials Project or the COD lists a sample in its space group.", "No lower state came from starting with parallel or opposed spins."]}, "run_times": {"relaxation_and_ground_state": ["r²SCAN single point, 9 runs: from 7 s (4 atoms, 320 k-points, light settings) to 1.8 min (8 atoms, 160 k-points, spin-polarised, light settings) on 4 vCPUs, summing to 7.0 min.", "r²SCAN single point, 2 runs (8 atoms, 192 k-points, spin-polarised, light settings): 24 s each on 16 vCPUs (AMD EPYC).", "r²SCAN relaxation (4 atoms, 420 k-points, 9 steps): 77 s on 4 vCPUs (Intel Xeon).", "r²SCAN relaxation (4 atoms, 2,112 k-points, 9 steps): 1.9 min on 16 vCPUs (AMD EPYC).", "r²SCAN single point with band energies (4 atoms, 420 k-points, bands at 318 k-points): 24 s on 4 vCPUs (Intel Xeon).", "Together these used 77 vCPU-minutes."]}}